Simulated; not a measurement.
{"formula": "Cs2SnF6", "space_group": "P-3m1", "property": "lattice thermal conductivity", "of": {"temperature_K": 300}, "method": {"name": "the phonons' Boltzmann equation with three-phonon, four-phonon and isotope scattering, and wave-like tunnelling between branches, on forces from r²SCAN", "program": "The DFT code, phono3py 4.13 and FourPhonon 1.3, with our own scripts for the force constants", "known_error": "In our tests near 300 K, some in PBEsol, crystals that were too anharmonic for this method or had imaginary modes came out at 0.3 to 4 times the measured value."}, "notes": ["The crystal is taken as perfectly ordered, and any mixing of its elements on one kind of site, as in a solid solution, would usually lower the conductivity, and greatly if their masses differ widely.", "Wavevectors q are in the reciprocal axes of the conventional cell.", "The values leave out spin–orbit coupling.", "The remaining notes are on the crystal's structure and ground state.", "The gap of a halide in r²SCAN is typically 25 to 35% too narrow, by our tests."], "caution": "Some of these results are doubtful; see the notes after them.", "structure": {"cell": {"a": 6.328, "c": 4.998}, "sites": [["Cs", "2d", "1/3", "2/3", 0.3019], ["Sn", "1a", 0, 0, 0], ["F", "6i", 0.1504, 0.8496, 0.7809]], "relaxed_in": "r²SCAN", "starting_structure": "a calculated one from the Materials Project"}, "values": {"conductivity_W_per_m_K": null}, "ground_state": {"method": "r²SCAN", "program": "dft", "energy_above_hull_meV_per_atom": 0, "magnetic_order": "none"}, "notes_on_the_results": {"notes": ["The conductivity isn't settled, since at 300 K the calculated widths of its phonons are on average 8.3% of their frequencies, and we trust this perturbation theory only up to 8%. Without four-phonon scattering, whose calculated rates are unsure once they are so high, the mean width would be 2.7%. The fitted force constants give no imaginary phonon.", "The solution itself came to 0.88 W/(m K), as a mean over directions. That and the figures below may be far off, and count as no values. In our tests, crystals that were too anharmonic mostly came out at 0.4 to 0.9 times their measured conductivities, but CuI at 4 times. The force constants were fitted to the forces in 100 randomly displaced supercells, with Born charges found by perturbation theory with r²SCAN.", "By direction, the solution came to 0.98 W/(m K) in the plane of a and b, and 0.68 along c.", "The heat capacity is 1.89 MJ/(m³ K). In displacements as large as classical thermal motion's, the cubic forces are 22% of the harmonic ones. The strongest bonds set that figure, which says little of a loosely held atom. Over all the modes, most of which carry little heat, the phonons' widths are on average 8.3% of their frequencies, and would be 2.7% without four-phonon scattering. Four-phonon collisions make 27% of the scattering of those that carry the heat.", "Half of the heat is carried by phonons below 41 cm⁻¹, and nine tenths below 100, in a spectrum that reaches 576 and whose widest gap runs from 279 to 451. Half is carried by free paths of over 5.5 nm, in modes that hold 2.3% of the heat capacity. Half is carried by phonons that are faster than 1.5 km/s, and half by those that live longer than 3.5 ps. These medians follow whichever modes still carry the heat, so more scattering can raise them.", "By frequency, in steps of 50 cm⁻¹ from zero, the shares of the heat are 64, 26, 1, 1, 2 and 4%, with 2% above 300. By branch, counted from the lowest at each wavevector, the first 6 carry 21, 24, 26, 5, 5 and 5%, and the other 21 together 15%.", "These are the 8 modes with the largest shares of the heat on this mesh of 1,053 wavevectors, each with its number of equivalent wavevectors, its frequency, speed and lifetime, and their joint share: branch 3 at q = (1/9, 0, 0), ×6, 21 cm⁻¹, 3.1 km/s, 14 ps, 4.9%; branch 1 at q = (1/9, 0, 0), ×6, 11 cm⁻¹, 1.7 km/s, 21 ps, 2.2%; branch 3 at q = (1/9, 0, 1/13), ×6, 24 cm⁻¹, 2.7 km/s, 8.3 ps, 1.9%; branch 3 at q = (0, 1/9, 1/13), ×6, 26 cm⁻¹, 3.0 km/s, 6.5 ps, 1.8%; branch 3 at q = (1/9, 1/9, 1/13), ×12, 38 cm⁻¹, 2.8 km/s, 4.6 ps, 1.7%; branch 2 at q = (1/9, 0, 0), ×6, 11 cm⁻¹, 1.7 km/s, 14 ps, 1.5%; branch 3 at q = (0, 0, 1/13), ×2, 13 cm⁻¹, 2.6 km/s, 22 ps, 1.4%; branch 3 at q = (1/9, 1/9, 0), ×6, 35 cm⁻¹, 2.9 km/s, 6.1 ps, 1.3%. The modes nearest Γ also stand for the longer waves that the mesh misses, so their shares, and those of the lowest frequencies, depend on the mesh. The four-phonon rates are sampled at random, so the lifetime and share of a mode that is scattered mostly that way can be far off.", "It would be 51% higher without four-phonon scattering, the same with one isotope of each element, and the same by relaxation times, which treat every collision as resisting the flow. Tunnelling between modes gives 20% of it, or 0.18 W/(m K), which is left out of the shares of the heat above. Our own correction for the longest sound waves, which phono3py's mesh samples poorly, gives 7% of the conductivity. In grains of 100 nm, whose walls scatter every phonon, it is 0.81 W/(m K), or 92% as much. That includes 0.18 W/(m K) of tunnelling, which was calculated again with the walls' scattering added to the modes' widths. Of the heat in those grains, tunnelling aside, half is carried below 43 cm⁻¹ and nine tenths below 149, and the lowest three branches carry 67%. With tunnelling, the conductivity within such a grain is 0.90 W/(m K) along a, 0.90 along b and 0.63 along c. Tunnelling isn't calculated again for the mean values without four-phonon scattering and with one isotope of each element, but is held at 0.18 W/(m K).", "By the fitted force constants, the lowest optical mode at Γ is 57 cm⁻¹, moving the atoms mostly along c, with 100% of its kinetic energy on Cs; and the lowest mode of the waves that double the cell, at M, is 42 cm⁻¹, moving the atoms mostly perpendicular to c, with 40% of its kinetic energy on Cs, 33% on Sn and 27% on F. A mode can be low because its atoms are heavy, so these shares needn't show which atom is held most loosely.", "At 300 K its phonons are strongly damped. Heat then also shifts their frequencies, which is left out, and can change the value by a third or more.", "A separate calculation of its harmonic spectrum, by frozen waves, found no imaginary mode at its own wavevectors.", "The remaining notes are on the crystal's structure and ground state.", "Learned potentials relaxed some other structures of this formula and put them higher, and DFT didn't calculate them, so one may still be lower."]}, "run_times": {"this_property": ["Drawing of randomly displaced supercells: 1 s on 4 vCPUs (AMD EPYC).", "r²SCAN single point, 102 runs: from 8 s (27 atoms, 4 k-points) to 24 s (45 atoms, 6 k-points) on 4 vCPUs (AMD EPYC), summing to 24 min.", "r²SCAN single point, 2 runs (45 atoms, 9 k-points): 7 s each on 16 vCPUs (AMD EPYC).", "r²SCAN DFPT permittivity and Born charges with their ground state (9 atoms, 80 k-points, further k-points of its own for the field's response): 13 s on 4 vCPUs (Intel Xeon 6975P-C).", "phono3py and FourPhonon, phonon Boltzmann transport with three-phonon scattering and randomly sampled four-phonon processes, after a fit of force constants to given forces (9 atoms, 1,053 three-phonon q-points): 3.1 min on 16 vCPUs (AMD EPYC).", "Together these used 2.5 vCPU-hours."]}}